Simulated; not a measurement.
{"formula": "C15H19NO4", "space_group": "P-1", "property": "Bader charges", "method": {"name": "r²SCAN+rVV10, with Bader's analysis of the density", "program": "our DFT code", "known_error": "In our tests on over 100 crystals, our DFT code's and VASP's mean charges of an element differed by 0.01 e in the median, and by about 0.3 e at most, in perchlorates, where our DFT code's match a calculation with all the electrons."}, "notes": ["Sites are numbered by element in the order of the structure's list, and are given only where an element's atoms differ by 0.05 e or more.", "A Bader charge is not an oxidation state: in a salt it's usually smaller, and in an alloy it also counts how the atoms share the space.", "Our own script averages the atoms' charges, and gives any maximum of the density on a bond between two like atoms of a non-metal or metalloid to those atoms.", "The remaining notes are on the crystal's structure and ground state.", "In a crystal of molecules, the gap in r²SCAN+rVV10 was typically 35 to 45% narrower than by G₀W₀ in our tests."], "values": {"mean_charges_e": {"C": 0.3, "H": 0.09, "O": -1.23, "N": -1.33}, "charges_of_unlike_sites_e": {"C1": 0.52, "C2": 1.52, "C3": 1.63, "C4": 0.39, "C5": -0.02, "C6": 0.04, "C7": 0.01, "C8": -0.03, "C9": 0.46, "C10": 0.02, "C11": -0.05, "C12": 0.01, "C13": -0.04, "C14": 0.02, "C15": 0.02, "H1": 0.65, "H2": 0.07, "H3": 0.07, "H4": 0.46, "H5": 0.06, "H6": 0.05, "H7": 0.04, "H8": 0.01, "H9": 0.02, "H10": 0.1, "H11": 0.0, "H12": 0.01, "H13": 0.03, "H14": -0.01, "H15": 0.0, "H16": 0.06, "H17": 0.02, "H18": 0.09, "H19": -0.02, "O1": -1.23, "O2": -1.26, "O3": -1.24, "O4": -1.17}, "mean_basin_volumes_Å3": {"C": 8.4, "H": 5.9, "O": 16.3, "N": 13.2}}, "structure": {"cell": {"a": 7.205, "b": 8.173, "c": 11.488, "alpha": 100.84, "beta": 97.22, "gamma": 104.3}, "sites": [["C", "2i", -0.0054, 0.1835, 0.0836], ["C", "2i", 0.0176, 0.6255, 0.183], ["C", "2i", 0.0806, 0.7975, 0.4407], ["C", "2i", 0.077, 0.2781, 0.0028], ["C", "2i", 0.1137, 0.1514, 0.1763], ["C", "2i", 0.1431, 0.6374, 0.3971], ["C", "2i", 0.1948, 0.6261, 0.2709], ["C", "2i", 0.279, 0.3414, 0.0187], ["C", "2i", 0.2934, 0.9513, 0.8519], ["C", "2i", 0.3128, 0.6241, 0.4871], ["C", "2i", 0.3152, 0.2136, 0.1896], ["C", "2i", 0.3879, 0.7556, 0.269], ["C", "2i", 0.3978, 0.3088, 0.1119], ["C", "2i", 0.4471, 0.2538, 0.6369], ["C", "2i", 0.5002, 0.761, 0.4884], ["H", "2i", 0.0252, 0.0899, 0.4337], ["H", "2i", 0.0168, 0.5283, 0.3926], ["H", "2i", 0.0513, 0.0752, 0.2362], ["H", "2i", 0.1956, 0.7577, 0.0873], ["H", "2i", 0.2129, 0.4957, 0.2438], ["H", "2i", 0.2475, 0.0665, 0.8418], ["H", "2i", 0.259, 0.858, 0.7648], ["H", "2i", 0.2752, 0.6336, 0.577], ["H", "2i", 0.331, 0.4946, 0.4583], ["H", "2i", 0.3401, 0.4135, 0.9563], ["H", "2i", 0.315, 0.152, 0.6357], ["H", "2i", 0.3713, 0.8871, 0.2847], ["H", "2i", 0.4069, 0.1867, 0.2616], ["H", "2i", 0.4282, 0.7261, 0.1801], ["H", "2i", 0.3803, 0.2515, 0.4485], ["H", "2i", 0.4489, 0.9883, 0.8866], ["H", "2i", 0.4125, 0.3772, 0.6642], ["H", "2i", 0.4453, 0.6413, 0.8763], ["H", "2i", 0.4827, 0.89, 0.5222], ["O", "2i", 0.0142, 0.8001, 0.5427], ["O", "2i", 0.0896, 0.9158, 0.3874], ["O", "2i", 0.1474, 0.444, 0.8034], ["O", "2i", 0.2028, 0.873, 0.9386], ["N", "2i", 0.055, 0.7016, 0.0896]], "relaxed_in": "r²SCAN+rVV10", "starting_structure": "a measured one from the Crystallography Open Database"}, "ground_state": {"method": "r²SCAN+rVV10", "program": "our DFT code", "energy_above_hull_meV_per_atom": 141, "magnetic_order": "none"}, "notes_on_the_results": {"notes": ["The remaining notes are on the crystal's structure and ground state.", "Its volume ends 6% smaller than in the measured structure from which it began. The calculation leaves out thermal and zero-point expansion."]}, "run_times": {"this_property": ["Our DFT code, r²SCAN+rVV10 single point with Bader charges (78 atoms, 75 k-points): 63 s on 16 vCPUs (Intel Xeon)."]}}